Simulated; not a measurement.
{"formula": "SnW(PO4)2", "space_group": "C2/m", "property": "magnetic ordering temperature, exchange couplings and magnons", "method": {"name": "r²SCAN+U (U = 3 eV on W) fit to collinear orders' energies, with a classical Monte Carlo", "program": "The DFT code and UppASD 6.0.2", "known_error": "On oxides and fluorides with a U it was mostly too low, and came within a quarter of the measured ordering temperature for 7 of 9 in our first test but only 1 of 11 in a second, where it gave 0.1 to 2 times the measured one, and it was far too high for a ferromagnetic iodide."}, "notes": ["These values belong to the calculated collinear order, which may well not be the real one, and another order would have others.", "The couplings are from the energies of collinear orders, with the relaxed crystal held. 10 runs were made, in cells of up to 24 atoms. The k-meshes have 30 to 45 points.", "The model leaves out anisotropy, which can hold a collinear order against a small gain.", "The Curie–Weiss temperature is much rougher than an ordering temperature, and can have the wrong sign where couplings compete.", "A coupling's neighbours are the number of such pairs that an atom of its first site has, on average.", "With the same couplings, quantum spins S would have mean-field and Curie–Weiss temperatures (S + 1)/S times as large as these classical ones.", "With a U the couplings and magnons may still be too strong. Classical spins order too low, which can hide that in the temperature.", "The values leave out spin–orbit coupling.", "The remaining notes are on the crystal's structure and ground state.", "The gap in r²SCAN+U may be too narrow, but a U on Mo or W can also open a gap in a crystal that is really a metal.", "The magnetic orders were compared without spin–orbit coupling, which is strong on W, and can change which is lowest.", "r²SCAN+U can choose the wrong magnetic order, or give one to a crystal that really has none."], "caution": "Some of these results are doubtful; see the notes after them.", "structure": {"cell": {"a": 8.071, "b": 5.328, "c": 7.459, "beta": 92.21}, "sites": [["Sn", "2a", 0, 0, 0], ["W", "2c", 0, 0, 0.5], ["P", "4i", 0.364, 0, 0.7217], ["O", "4i", 0.24, 0, 0.5588], ["O", "4i", 0.2903, 0, 0.9039], ["O", "8j", 0.0269, 0.2614, 0.2983]], "relaxed_in": "r²SCAN+U (U = 3 eV on W)", "starting_structure": "a calculated one from the Alexandria database"}, "values": {"neel_temperature_K": null, "mean_field_temperature_K": null, "curie_weiss_temperature_K": -37, "model_keeps_the_order": false, "magnon_bandwidth_meV": null, "mean_spins_with_what_they_induce_μB": {"W": 2.0}, "chief_couplings": [{"pair": "W–W", "distance_Å": 4.84, "neighbours": 4, "spins": "half opposed", "J_meV": -0.63}, {"pair": "W–W", "distance_Å": 5.33, "neighbours": 2, "spins": "opposed", "J_meV": -2.87}, {"pair": "W–W", "distance_Å": 7.46, "neighbours": 2, "spins": "opposed", "J_meV": -0.64}, {"pair": "W–W", "distance_Å": 8.76, "neighbours": 4, "spins": "half opposed", "J_meV": 0.02}, {"pair": "W–W", "distance_Å": 9.17, "neighbours": 4, "spins": "parallel", "J_meV": -0.03}]}, "ground_state": {"method": "r²SCAN+U", "program": "dft", "energy_above_hull_meV_per_atom": 39, "magnetic_order": "antiferromagnetic"}, "notes_on_the_results": {"notes": ["They are fitted to E = −Σ J e·e over pairs of unit vectors, so a positive J favours parallel spins. There are 5 couplings, out to 9.2 Å, which take in those of longer bonds. The fit has no separate term for 3 bonds within that reach. They have as many terms as there are energies, so nothing tests the fit.", "All of one atom's couplings add up to: W +6.90 meV. In such a sum each counts as positive where it favours this order. In the model, parallel spins lie 8.2 meV per spin above this order, with the structure held.", "Cooled in UppASD, the model ends in a spiral or canted state, 0.07 meV per spin below this order. That gain is 2.1% of the cooled state's energy. In that state the W–W pairs at 4.84 Å that are parallel in this order have a mean cosine of −0.10, and the W–W pairs at 4.84 Å that are opposed in this order have a mean cosine of −0.10.", "In a classical Monte Carlo (UppASD) the cooled state orders at 11 K, against 27 K in mean field. Since that state isn't the collinear order that was calculated, neither of its temperatures is given as a value.", "The remaining notes are on the crystal's structure and ground state.", "The lowest calculated mixture of competing phases rests on the fitted energy of W, with which that metal's compounds are usually off by 0.1 eV for each of its atoms, and seldom by over 0.3. Alloys and other metal-rich compounds of W are left out in r²SCAN+U, and one of them might lower the mixture."]}, "run_times": {"this_property": ["r²SCAN+U single point, 6 runs (24 atoms, spin-polarised): from 10 s (36 k-points) to 19 s (45 k-points) on 16 vCPUs (AMD EPYC), summing to 81 s.", "r²SCAN+U single point, 4 runs (24 atoms, spin-polarised): from 21 s to 26 s (both of those: 30 k-points) on 4 vCPUs (AMD EPYC), summing to 93 s.", "UppASD, classical Heisenberg Monte Carlo temperature scan with the model's ground state (2 spins and 16 couplings per cell, supercells of some thousands of spins): 68 s on 16 vCPUs (AMD EPYC).", "Together these used 46 vCPU-minutes."]}}